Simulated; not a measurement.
{"formula": "Na3Bi2MnSe6", "space_group": "P-1", "property": "magnetic ordering temperature, exchange couplings and magnons", "method": {"name": "r²SCAN+rVV10 fit to collinear orders' energies, with a classical Monte Carlo", "program": "The DFT code and UppASD 6.0.2", "known_error": "On insulators in our tests, it came within a quarter of the measured ordering temperature for 8 of 17, and was mostly too high."}, "notes": ["These values belong to the calculated collinear order, which may well not be the real one, and another order would have others.", "The couplings are from the energies of collinear orders, with the relaxed crystal held. 17 runs were made, in cells of up to 48 atoms. The k-meshes have 16 to 32 points.", "The Curie–Weiss temperature is much rougher than an ordering temperature, and can have the wrong sign where couplings compete.", "With the same couplings, quantum spins S would have mean-field and Curie–Weiss temperatures (S + 1)/S times as large as these classical ones.", "For Cr, Mn, Fe and Ni, r²SCAN's couplings are about 1.2 to 2.2 times too strong (judging by Alaei et al., arXiv:2504.15764). Classical spins order too low, which partly hides that in the temperature.", "The values leave out spin–orbit coupling.", "The remaining notes are on the crystal's structure and ground state.", "Without spin–orbit coupling, the gap in r²SCAN+rVV10 of a compound of Pb, Bi or Po can be far wider than the real one, as it is in PbTe and Bi₂Te₃.", "r²SCAN+rVV10 can choose the wrong magnetic order, or give one to a crystal that really has none."], "caution": "Some of these results are doubtful; see the notes after them.", "values": {"curie_temperature_K": null}, "structure": {"cell": {"a": 7.031, "b": 7.04, "c": 7.282, "alpha": 80.47, "beta": 71.19, "gamma": 60.7}, "sites": [["Na", "1a", 0, 0, 0], ["Na", "2i", 0.3266, 0.3481, 0.9987], ["Bi", "2i", 0.1611, 0.6648, 0.5006], ["Mn", "1f", 0.5, 0, 0.5], ["Se", "2i", 0.0964, 0.3194, 0.7433], ["Se", "2i", 0.2803, 0.9988, 0.2787], ["Se", "2i", 0.4265, 0.7028, 0.7226]], "relaxed_in": "r²SCAN+rVV10", "starting_structure": "a calculated one from the Alexandria database"}, "ground_state": {"method": "r²SCAN+rVV10", "program": "dft", "energy_above_hull_meV_per_atom": 33, "magnetic_order": "ferromagnetic"}, "notes_on_the_results": {"notes": ["The fit is too poor for any of the figures below to be given as a value. Such a misfit comes from couplings of more than two spins, from orbitals that are filled differently in different orders, or from longer couplings than could be fitted.", "They are fitted to E = −Σ J e·e over pairs of unit vectors, so a positive J favours parallel spins. There are 7 couplings, out to 9.4 Å, which take in those of longer bonds. Of the couplings, 2 are too small to tell from none, and taken as none. The fit misses the energies by 0.91 meV per spin, where those energies span 13 meV per spin. The spins are Mn 4.0 μB, by the orders' net moments.", "The chief couplings in meV, each with the first atom's number of such neighbours: Mn–Mn +1.52 (2 at 7.04 Å), +1.38 (2 at 7.04 Å), −2.27 (2 at 7.11 Å), +0.95 (2 at 7.28 Å), +2.46 (2 at 8.33 Å).", "All of one atom's couplings add up to: Mn +8.08 meV.", "Cooled in UppASD, the model ends in a spiral with a period of about 17 Å, 1.9 meV per spin below this order. That gain is 31.6% of the cooled state's energy. In that state the Mn–Mn pairs at 7.04 Å that are parallel in this order have a mean cosine of +0.25, and the Mn–Mn pairs at 7.11 Å that are parallel in this order have a mean cosine of −0.81.", "In a classical Monte Carlo (UppASD) the cooled state orders at 28 K, against 45 K in mean field. That state isn't the collinear order that was calculated. The Curie–Weiss temperature is +31 K for these classical spins.", "The remaining notes are on the crystal's structure and ground state.", "The crystal's relaxation began in space group C2/m with 12 atoms in the primitive cell, and didn't keep that symmetry."]}, "run_times": {"this_property": ["r²SCAN+rVV10 single point, 17 runs (spin-polarised): from 22 s (24 atoms, 32 k-points) to 67 s (48 atoms, 16 k-points) on 16 vCPUs (Intel Xeon), summing to 11 min.", "UppASD, classical Heisenberg Monte Carlo temperature scan with the model's ground state (2 spins and 10 couplings per cell, supercells of some thousands of spins): 20 s on 16 vCPUs (AMD EPYC).", "Together these used 3.0 vCPU-hours."]}}